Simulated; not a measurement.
{"formula": "CdZnSi2As4", "space_group": "I-4", "property": "effective masses", "method": {"name": "r²SCAN without spin–orbit coupling or phonons, as the bare bands' conductivity masses, averaged over each edge's carriers at 300 K", "program": "The DFT code and BoltzTraP2 26.3.1", "known_error": "In our tests against HSE06 with spin–orbit coupling, r²SCAN's mean masses were 8% off for the electrons of 12 semiconductors and 13% off for the holes of nine, which were mostly too light."}, "notes": ["A carrier's mass is the harmonic mean over directions.", "The distance to the next band is the least at one k-point, among the states within 0.1 eV of the edge.", "The remaining notes are on the crystal's structure and ground state.", "The gap in r²SCAN is typically 20 to 30% too narrow, by our tests."], "values": {"electron_mass_mₑ": 0.11, "electron_masses_by_direction_mₑ": {"in the ab plane": 0.11, "along c": 0.12}, "electron_density_of_states_mass_mₑ": 0.11, "effective_density_of_conduction_states_at_300_K_per_cm3": 8.5e+17, "conduction_bottom_at": "Γ", "distance_to_the_next_conduction_band_eV": 0.19, "hole_mass_mₑ": 0.43, "hole_masses_by_direction_mₑ": {"in the ab plane": 0.47, "along c": 0.35}, "hole_density_of_states_mass_mₑ": 0.58, "effective_density_of_valence_states_at_300_K_per_cm3": 1.1e+19, "valence_top_at": "Γ", "distance_to_the_next_valence_band_eV": 0.05}, "structure": {"cell": {"a": 5.753, "c": 10.969}, "sites": [["Cd", "2a", 0, 0, 0], ["Zn", "2c", 0, 0.5, 0.25], ["Si", "2b", 0, 0, 0.5], ["Si", "2d", 0, 0.5, 0.75], ["As", "8g", 0.2232, 0.2391, 0.63]], "relaxed_in": "r²SCAN", "starting_structure": "a calculated one from the Open Quantum Materials Database"}, "ground_state": {"method": "r²SCAN", "program": "dft", "energy_above_hull_meV_per_atom": 12, "magnetic_order": "none"}, "run_times": {"this_property": ["r²SCAN single point with band energies (8 atoms, 4×4×4 k-mesh, bands at 48 k-points): 30 s on 4 vCPUs (Intel Xeon).", "r²SCAN single point with band energies, 5 runs (8 atoms, 4×4×4 k-mesh): from 10 s (bands at 320 k-points) to 23 s (bands at 266 k-points) on 16 vCPUs, summing to 92 s.", "BoltzTraP2, band interpolation and Boltzmann transport (8 atoms, 5 bands, 820 irreducible k-points): 27 s on 4 vCPUs (AMD EPYC).", "Together these used 28 vCPU-minutes."]}}